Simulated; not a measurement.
{"formula": "C10H10Na2O8S2", "space_group": "P2_1/c", "property": "point defect", "of": {"defect": "H vacancy", "site": ["H", "4e", 0.3156, 0.237, 0.8662]}, "method": {"name": "HSE06 supercell at one k-point, with the atoms held where r²SCAN+rVV10 left them after a search in PBEsol, and corrected for its size", "program": "VASP 6.6.1, with our DFT code for the band gap and the permittivities, and pydefect 0.10.1 for the correction"}, "notes": ["Charges from +3 to −1 were calculated, in a supercell of 128 atoms whose images lie 11.0 Å apart. There, at one mean-value k-point, away from Γ, VASP relaxed ten defect structures with PBEsol, and then, with r²SCAN+rVV10, the best at each charge that the defect held. A relaxation stops, often at its first step in the second functional, once it is predicted to gain under 4 meV more in the first or 8 meV in the second, and that gain is counted. One that runs out of steps may have up to 50 meV left. The size correction (after Kumagai and Oba) uses a static permittivity of 3.8 to 4.8 by axis. Of three sites it is on the one that is lowest at a charge of +1, by 0.10 and 0.89 eV in PBEsol. Its other charges were started only there, and on another site its levels may differ. Of the five sites that H has, only three were calculated.", "The remaining notes are on the crystal's structure and ground state.", "The gap in r²SCAN+rVV10 is typically 20 to 30% too narrow, by our tests."], "caution": "Some of these results are doubtful; see the notes after them.", "values": {"host_band_gap_eV": 3.75, "stable_charges": [0, -1], "transition_levels": [{"charges": "0/-1", "above_valence_band_eV": 3.31, "below_conduction_band_eV": 0.43}]}, "structure": {"cell": {"a": 11.388, "b": 5.481, "c": 10.557, "beta": 97.23}, "sites": [["Na", "4e", 0.0874, 0.0976, 0.1599], ["H", "4e", 0.1227, 0.1456, 0.8806], ["H", "4e", 0.1336, 0.5798, 0.2943], ["H", "4e", 0.3156, 0.237, 0.8662], ["H", "4e", 0.3201, 0.5635, 0.6419], ["H", "4e", 0.4674, -0.0196, 0.7919], ["C", "4e", 0.3529, 0.6298, 0.0273], ["C", "4e", 0.3865, 0.6787, 0.6076], ["C", "4e", 0.4077, 0.2232, 0.3968], ["C", "4e", 0.4385, 0.0247, 0.4802], ["C", "4e", 0.4929, 0.1326, 0.8545], ["O", "4e", 0.0922, 0.0752, 0.7979], ["O", "4e", 0.1351, 0.7354, 0.5424], ["O", "4e", 0.1745, 0.1692, 0.5173], ["O", "4e", 0.1833, 0.6077, 0.8395], ["S", "4e", 0.1994, 0.5813, 0.9792]], "relaxed_in": "r²SCAN+rVV10", "starting_structure": "a measured one from the Crystallography Open Database"}, "ground_state": {"method": "r²SCAN+rVV10", "program": "our DFT code", "energy_above_hull_meV_per_atom": 147, "magnetic_order": "none"}, "notes_on_the_results": {"notes": ["VASP then ran HSE06 on three of the defect's structures and on the perfect cell, with the atoms held. Those are the states that were stable in r²SCAN or might become so, and the hybrid hasn't tested any other charge. The valence-band top is the perfect cell's highest level, moved by r²SCAN's step from its k-point to the true top, and the gap of 3.7 eV is HSE06's by our DFT code.", "As the Fermi level rises through the gap, the defect's charge goes from 0 to −1. (0/−1) lies 3.31 eV above the valence-band top and 0.43 eV below the conduction-band bottom. No positive state was found to be stable in the gap (though the crossing (+1/0) lies only 0.25 eV inside the valence band).", "Counting from the valence-band top, the study from r²SCAN+rVV10's energies, in the same gap, has (0/−1) at 3.34 eV.", "At a charge of 0, with one unpaired electron and 70% of the atoms' spin on one C, its nearest C (at first 1.08 Å away) moves about 0.05 Å outwards. At a charge of −1, its nearest C (at first 1.08 Å away) moves about 0.2 Å inwards.", "At a charge of 0, HSE06 leaves a force of 1.4 eV/Å, net of any in the perfect cell, on an atom, so that state might gain up to some tenths of an eV by relaxing.", "In the study in r²SCAN, the last electron at a charge of −1 is bound hardly more deeply, if at all, than one that traps itself in the perfect crystal, which gains perhaps 0.31 eV with its self-interaction avoided. So it may belong or pass to the host, and that charge may not be stable. HSE06 often makes so wide a gap too narrow, by a few tenths of an eV or, in the widest, by over 2 eV, so levels may lie further from one edge or both than is given, and one just inside the true gap may be missed.", "The remaining notes are on the crystal's structure and ground state.", "Its volume ends 5% smaller than in the measured structure from which it began."], "on_the_method": {"known_error": "This sort of defect wasn't checked systematically, but donors' levels deeper than 0.1 eV were 0.3 eV from measured ones on average, and anion vacancies' 0.5 eV."}}, "run_times": {"this_property": ["Our DFT code, r²SCAN single point, 2 runs (64 atoms): 9 s (16 k-points) and 17 s (72 k-points) on 16 vCPUs (AMD EPYC).", "Our DFT code, r²SCAN single point with band energies, 3 runs (64 atoms): from 10 s (36 k-points, bands at 4 k-points) to 37 s (16 k-points, bands at 67 k-points) on 16 vCPUs (AMD EPYC), summing to 62 s.", "Our DFT code, HSE06 single point with band energies (64 atoms, 8 k-points, bands at 1 k-point): 1.8 min on 32 vCPUs (Intel Xeon).", "Our DFT code, r²SCAN DFPT Γ-point phonons, permittivity and Born charges with their ground state (64 atoms, 16 k-points, further k-points of its own for the field's response): 2.8 min on 16 vCPUs (AMD EPYC).", "pydefect, finite-size charge corrections, 11 runs: 2 to 4 s each on 4 vCPUs, summing to 28 s.", "Its runs, timed or not, include those on the perfect crystal, and the semilocal search for the defect's structures."]}}